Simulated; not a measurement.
{"formula": "Sb4Se3S3", "space_group": "Pmc2_1", "property": "point defect", "of": {"defect": "N on Se's site", "site": ["Se", "2a", 0, 0.049, 0.6869]}, "method": {"name": "r²SCAN+rVV10 supercell at one k-point, searched from several starting structures in PBEsol, corrected for its size, and set against HSE06's band edges", "program": "VASP 6.6.1, with our DFT code for the band edges and the permittivity, and pydefect 0.10.1 for the correction", "known_error": "Twenty-four acceptors' levels were 0.26 eV from measured ones on average, and mostly too deep; formation energies were 0.5 eV off for Schottky and Frenkel pairs, nearly all in halides, and a like calculation of neutral oxygen vacancies was 0.8 eV off."}, "notes": ["Charges from +3 to −1 were calculated, in a supercell of 60 atoms whose images lie 11.4 Å apart. There, at one mean-value k-point, away from Γ, VASP relaxed 20 defect structures with PBEsol, and then, with r²SCAN+rVV10, the best at each charge that the defect held. A relaxation stops, often at its first step in the second functional, once it is predicted to gain under 4 meV more in the first or 8 meV in the second, and that gain is counted. One that runs out of steps may have up to 50 meV left. The size correction (after Kumagai and Oba) uses a static permittivity of 12 to 130 by axis. Of three sites it is on the one that is lowest at a charge of −1, by 0.20 and 0.21 eV in PBEsol. Its other charges were started only there, and on another site its levels may differ.", "N₂ is taken as no richer than at 1000 K and 1 bar, and all else is at 0 K.", "The remaining notes are on the crystal's structure and ground state.", "Without spin–orbit coupling, a narrow gap in r²SCAN+rVV10 of a compound of Sb, Te, Hg or Tl can be too wide as well as too narrow."], "caution": "Some of these results are doubtful; see the notes after them.", "values": {"host_band_gap_eV": 1.49, "stable_charges": [3, -1], "further_charges_may_be_stable": true, "transition_levels": [{"charges": "+3/-1", "above_valence_band_eV": 0.23, "below_conduction_band_eV": 1.26}], "formation_energy_with_fermi_level_at_valence_band_top_eV": {"+3": 2.12, "+2": 2.93, "+1": 3.47, "-1": 3.02}, "formation_energy_with_fermi_level_in_mid_gap_eV": 2.28, "growth_for_these_energies": {"favours_the_defect": "most", "chemical_potentials_from_elements_at_0_K_eV": {"N": -1.03, "Se": -0.48}, "in_equilibrium_with": ["the phases into which the crystal would decompose, in its place", "N₂ gas at 1000 K and 1 bar", "elemental Sb", "solid Sb₂Se₃ from the Materials Project"]}}, "structure": {"cell": {"a": 3.913, "b": 11.407, "c": 11.611}, "sites": [["Sb", "2a", 0, 0.0885, 0], ["Sb", "2a", 0, 0.2937, 0.3222], ["Sb", "2b", 0.5, 0.2098, 0.6225], ["Sb", "2b", 0.5, 0.4212, 0.9395], ["Se", "2a", 0, 0.049, 0.6869], ["Se", "2a", 0, 0.3815, 0.5285], ["Se", "2b", 0.5, 0.1233, 0.4152], ["S", "2a", 0, 0.3099, 0.8472], ["S", "2b", 0.5, 0.1968, 0.0932], ["S", "2b", 0.5, 0.4454, 0.2651]], "relaxed_in": "r²SCAN+rVV10", "starting_structure": "a calculated one from the Materials Project"}, "ground_state": {"method": "r²SCAN+rVV10", "program": "our DFT code", "energy_above_hull_meV_per_atom": 7, "magnetic_order": "none"}, "notes_on_the_results": {"notes": ["Aligned by the mean electrostatic potential, HSE06's valence-band top lies 0.21 eV below r²SCAN+rVV10's, and its conduction-band bottom 0.15 eV above r²SCAN+rVV10's, whose gap is 1.13 eV with the supercell's settings. These values leave out spin–orbit coupling, which narrows the ground state's gap by 0.05 eV. Unless it is said below, a deep level stays put while those edges move, so its depth changes by that edge's shift.", "The level (+3/−1) is where those two charges cross, but the charge 0 may be stable between them, since no state was found that holds its hole, but with a calculated band mass of 11 free-electron masses that would be bound too tightly for a hydrogen-like model. The charge of +3 may not be stable at all, since the state at a charge of 0 may lie lower.", "At a charge of −1, it has 3 Sb at 2.10 to 2.13 Å, where Se had 3 Sb at 2.68 to 2.78 Å, and lies 0.6 Å off the site. At a charge of +3, it has 3 Sb at 2.09 to 2.14 Å, where Se had 3 Sb at 2.68 to 2.78 Å, and lies 0.7 Å off the site, and one S atom has moved 1.8 Å off its site, and two S have formed a bond of 2.06 Å.", "These energies put the crystal 7 meV per atom above its competing phases of other formulas, which is within the functional's error, so it is taken as level with them, which narrows the chemical potentials' range or fixes them.", "At a charge of +3 at least one starting structure didn't settle, or rearranged the whole cell, and is left out.", "These further numbers aren't settled. By r²SCAN+rVV10's own states, at +3, +2, +1 and −1, (+3/−1) lies 0.23 eV above the valence-band top. With a calculated band mass of 11 free-electron masses, a hydrogen-like model would bind the hole at a charge of 0 by roughly 0.047 eV, though it doesn't hold for so tight an orbit.", "No charge more positive than +3 was calculated, though it may reach one, so a level may be missing, and the formation energy too high. Only the nearest neighbours are listed, so longer bonds may be left out."]}, "run_times": {"this_property": ["Our DFT code, r²SCAN single point, 2 runs (20 atoms): 11 s (20 k-points) and 1.7 min (90 k-points) on 4 vCPUs.", "Our DFT code, r²SCAN single point with band energies, 3 runs (20 atoms): from 8 s (48 k-points, bands at 4 k-points) to 37 s (20 k-points, bands at 60 k-points) on 16 vCPUs, summing to 73 s.", "Our DFT code, r²SCAN single point with band energies (20 atoms, 20 k-points, bands at 13 k-points): 23 s on 4 vCPUs (AMD EPYC 9R45).", "Our DFT code, HSE06 single point with band energies (20 atoms, 32 k-points, bands at 2 k-points): 2.9 min on 32 vCPUs (AMD EPYC).", "Our DFT code, r²SCAN DFPT Γ-point phonons, permittivity and Born charges with their ground state (20 atoms, 40 k-points, 160-point k-mesh for the density and further k-points of its own for the field's response): 13 s on one H100 GPU.", "Our DFT code, r²SCAN DFPT Γ-point phonons with their ground state (20 atoms, 162 k-points): 4.8 min on 16 vCPUs (AMD EPYC).", "pydefect, finite-size charge corrections, 24 runs: 2 to 9 s each on 4 vCPUs, summing to 80 s.", "Its runs, timed or not, include those on the perfect crystal, and any on an element, but not those behind its hull of competing phases."]}}